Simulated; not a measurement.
{"material": "AlN with Zn on 16.7% of the cation sites and Hf on 16.7% of the cation sites, as a (0001) film at -3% biaxial strain", "series": ["AlN with 8 X on cation sites and 8 Hf on cation sites, in a cell of 48 formula units, as a film at -3% strain: the element X changes", "AlN with 8 Zn on cation sites and 8 X on cation sites, in a cell of 48 formula units, as a film at -3% strain: the element X changes", "AlN with n Zn on cation sites and n Hf on cation sites, in a cell of 48 formula units, as a film at -3% strain: the number n changes", "AlN with 8 Zn on cation sites and 8 Hf on cation sites, in a cell of 48 formula units, as a film: the strain changes"], "method": "Plane-wave PAW DFT in our DFT code, with static nuclei, in a neutral periodic cell of 48 formula units, Al32Zn8Hf8N48. Structures were searched with the learned potential PET-MAD, which also proposed the steps, and relaxed on r²SCAN+rVV10's forces at the k-point (¼, ¼, ¼). Values in r²SCAN, PBEsol and LDA are each relaxed again in that functional, on its own lattice, and HSE06's are single points on the r²SCAN+rVV10 structures. Energies, gaps and charges are taken on four k-points that include Γ, after a search for lower electronic states, which also tries spin in the main method, and in the others if the gap is narrow. A gap is between the last filled and the first empty level there, a defect's included. The smooth cutoff is centred at 570 eV, or 510 eV in HSE06. The film is a bulk cell with no surfaces, whose plane is held at this strain from the same composition's stress-free wurtzite phase (positive is tensile). Its height is free. The cations are in one fixed quasi-random arrangement. Coordinations are Hoppe's effective ones, with their weighted bond lengths. The layered structure is the wurtzite's own cell, relaxed with each column's mean buckling held at zero, so it needn't be a minimum. Two cells' levels are lined up by the mean electrostatic potential at their N atoms. There is no vibrational, surface or interface energy.", "known_errors": ["The checks against measurements give mean differences, for r²SCAN+rVV10 unless another method is named. Our marks were set beforehand. A value's is in brackets, and changes between compositions or stresses have to be within 50% of their size, with 80% going the right way.", "The lattice constant a, against AlScN and GaScN films: 0.8% off on 13 values (mark 1%); the changes are 31% off; 9 of 9 go the right way. This met our marks.", "The ratio c/a, against AlScN, AlBN, GaScN and ZnMgO films: 0.9% off on 20 values (mark 1.5%); the changes are 33% off; 12 of 12 go the right way. This met our marks.", "The HSE06 gap, against AlScN, AlBN, AlYN and ZnMgO films: 12% off on 13 values (mark 10%); the changes are 39% off; 7 of 8 go the right way. This missed our marks.", "The dopant's share past which rock salt is lower than wurtzite, against where it first appears in films: 33% off on 4 values (mark 25%). This missed our marks. It's 49% against 35 to 40% in AlScN, 37% against 58% in ZnMgO, and 19% against 30% in AlCrN.", "Other dopants weren't checked, nor the effects of vacancies or strain.", "VASP's r²SCAN+rVV10 differs by 1% on 7 energies (of 339 meV per formula unit on average).", "In undoped crystals, on 33 energies (of 350 meV per formula unit on average), the differences from the RPA are 3% for r²SCAN+rVV10, 5% for r²SCAN, 9% for PBEsol, 6% for LDA and 4% for HSE06.", "A doped cell's stress-free phases are searched twice, the second time harder. So a lower form may remain.", "Another quasi-random arrangement of the dopants changed 36 energies between phases by 5% on average, and 27 meV per formula unit at most."], "energy_over_the_wurtzite_phase_meV_per_formula_unit": {"layered hexagonal (held flat)": {"r²SCAN+rVV10": 522.1, "r²SCAN": 517.5, "PBEsol": 488.4, "LDA": 503.3, "HSE06": 520.4, "methods_agree_on_the_sign": "yes"}}, "lowest_of_these": {"r²SCAN+rVV10": "wurtzite", "r²SCAN": "wurtzite", "PBEsol": "wurtzite", "LDA": "wurtzite", "HSE06": "wurtzite"}, "changes": {"from": "AlN with Zn on 16.7% of the cation sites and Hf on 16.7% of the cation sites, as a (0001) film at 0% biaxial strain", "the layered hexagonal (held flat) phase's energy over the wurtzite phase's, in meV per formula unit": {"r²SCAN+rVV10": 205.8, "r²SCAN": 195.8, "PBEsol": 204.7, "LDA": 213.9, "HSE06": 199.0, "methods_agree_on_the_sign": "yes"}, "the wurtzite phase's gap, in eV": {"r²SCAN+rVV10": -0.26, "r²SCAN": -0.27, "PBEsol": -0.26, "LDA": -0.25, "HSE06": -0.29, "methods_agree_on_the_sign": "yes"}, "the wurtzite phase's last filled and first empty levels, in eV": {"HSE06": [0.04, -0.25]}}, "phases": {"wurtzite": {"search": "PET-MAD relaxed 17 starts, of which 17 kept this phase, and r²SCAN+rVV10 refined 1.", "r²SCAN+rVV10": {"a_A": 3.117, "c_A": 5.186, "c_over_a": 1.664, "mean_u": 0.3749, "least_and_most_buckling_of_a_column_A": [0.47, 0.74], "volume_per_cation_site_A3": 21.82, "by_element": {"Al": {"coordination": 3.9, "bond_A": 1.875, "bader_charge_e": 2.5}, "Zn": {"coordination": 3.9, "bond_A": 2.008, "bader_charge_e": 1.09}, "Hf": {"coordination": 3.9, "bond_A": 2.021, "bader_charge_e": 2.3}, "N": {"coordination": 3.8, "bond_A": 1.911, "bader_charge_e": -2.23}}, "mean_stress_in_the_plane_GPa": -11.6}, "r²SCAN": {"a_A": 3.122, "c_A": 5.195}, "PBEsol": {"a_A": 3.122, "c_A": 5.194}, "LDA": {"a_A": 3.097, "c_A": 5.15}, "gap_eV": {"r²SCAN+rVV10": 2.13, "r²SCAN": 2.16, "PBEsol": 1.76, "LDA": 1.73, "HSE06": 2.91}}, "layered hexagonal (held flat)": {"r²SCAN+rVV10": {"a_A": 3.117, "c_A": 5.031, "c_over_a": 1.614, "mean_u": 0.5, "least_and_most_buckling_of_a_column_A": [0.0, 0.0], "volume_per_cation_site_A3": 21.17, "by_element": {"Al": {"coordination": 3.3, "bond_A": 1.794, "bader_charge_e": 2.5}, "Zn": {"coordination": 3.2, "bond_A": 1.907, "bader_charge_e": 1.05}, "Hf": {"coordination": 4.0, "bond_A": 2.021, "bader_charge_e": 2.33}, "N": {"coordination": 3.2, "bond_A": 1.836, "bader_charge_e": -2.23}}, "mean_stress_in_the_plane_GPa": -32.2}, "r²SCAN": {"a_A": 3.122, "c_A": 5.121}, "PBEsol": {"a_A": 3.122, "c_A": 4.972}, "LDA": {"a_A": 3.097, "c_A": 4.902}, "gap_eV": {"r²SCAN+rVV10": 2.43, "r²SCAN": 2.49, "PBEsol": 1.95, "LDA": 1.85, "HSE06": 3.2}, "last_filled_and_first_empty_levels'_shifts_from_the_wurtzite_phase_eV": {"HSE06": [0.09, 0.38]}}}, "r²SCAN+rVV10_structure_of_the_wurtzite_phase": {"cell_A": [[9.352, 0.0, 0.0], [0.0, 10.798, 0.0], [0.0, 0.0, 10.372]], "fractional_positions": {"Al": "0.9927 0.0091 0.9969; 0.1657 0.2421 0.9986; 0.0029 0.1625 0.2471; 0.9949 0.0071 0.4998; 0.1627 0.2465 0.5023; 0.9991 0.1681 0.7477; 0.1660 0.4099 0.7487; 0.9990 0.6748 0.2627; 0.1624 0.9293 0.2494; 0.9984 0.4986 0.5154; 0.9881 0.6668 0.7479; 0.1634 0.9324 0.7517; 0.3290 0.1657 0.2539; 0.5025 0.4050 0.2494; 0.5058 0.2432 0.4982; 0.3363 0.4924 0.9987; 0.5049 0.7544 0.9888; 0.5014 0.9275 0.2534; 0.5119 0.7577 0.5071; 0.4987 0.9170 0.7459; 0.8305 0.2404 0.9903; 0.6687 0.1577 0.2542; 0.6686 0.9984 0.4989; 0.8340 0.2449 0.5064; 0.6666 0.1616 0.7394; 0.8271 0.4120 0.7457; 0.6607 0.5002 0.9891; 0.8357 0.9245 0.2538; 0.6723 0.4991 0.5120; 0.8334 0.7558 0.5068; 0.6662 0.6682 0.7504; 0.8329 0.9202 0.7485", "Zn": "0.1682 0.4065 0.2563; 0.3404 0.9989 0.0033; 0.3395 0.0079 0.4988; 0.3331 0.1622 0.7405; 0.5022 0.4105 0.7483; 0.3384 0.6694 0.7591; 0.6675 0.9917 0.9984; 0.8220 0.7607 0.9997", "Hf": "0.9977 0.4938 0.9963; 0.1554 0.7630 0.9851; 0.1744 0.7631 0.5165; 0.5019 0.2400 0.9964; 0.3318 0.6681 0.2320; 0.3397 0.4920 0.5034; 0.8364 0.4082 0.2579; 0.6691 0.6706 0.2494", "N": "0.9971 0.0024 0.1837; 0.1639 0.2398 0.1815; 0.9964 0.1696 0.4320; 0.1540 0.4154 0.4485; 0.9967 0.0052 0.6819; 0.1535 0.2530 0.6813; 0.9985 0.1726 0.9335; 0.1764 0.4087 0.9344; 0.9985 0.5145 0.1942; 0.1507 0.7615 0.1901; 0.9990 0.6647 0.4476; 0.1514 0.9247 0.4294; 0.9970 0.4991 0.6982; 0.1520 0.7590 0.7132; 0.9875 0.6616 0.9268; 0.1560 0.9370 0.9310; 0.3328 0.0005 0.2024; 0.5039 0.2417 0.1986; 0.3319 0.1847 0.4331; 0.5227 0.4113 0.4307; 0.3312 0.9848 0.6855; 0.5106 0.2436 0.6748; 0.3235 0.1687 0.9354; 0.4989 0.4195 0.9439; 0.3442 0.4878 0.1852; 0.5038 0.7660 0.1762; 0.3480 0.6725 0.4332; 0.5135 0.9111 0.4321; 0.3219 0.4989 0.6925; 0.5087 0.7515 0.6842; 0.3365 0.6616 0.9681; 0.4990 0.9078 0.9246; 0.6694 0.9985 0.1972; 0.8331 0.2380 0.1786; 0.6735 0.1645 0.4361; 0.8361 0.4154 0.4544; 0.6678 0.9972 0.6809; 0.8334 0.2485 0.6864; 0.6766 0.1637 0.9199; 0.8192 0.4074 0.9339; 0.6629 0.4925 0.1789; 0.8438 0.7589 0.2003; 0.6725 0.6642 0.4468; 0.8361 0.9172 0.4392; 0.6760 0.5065 0.6885; 0.8309 0.7531 0.6872; 0.6590 0.6610 0.9352; 0.8458 0.9227 0.9266"}}, "run_times": ["one phase's search with PET-MAD, and its r²SCAN+rVV10 relaxations in our DFT code (96 atoms): 194 s on 4 vCPUs (AMD EPYC).", "one phase's search with PET-MAD, and its r²SCAN+rVV10 relaxations in our DFT code (96 atoms): 160 s on 8 vCPUs (AMD EPYC).", "one phase's r²SCAN+rVV10 relaxations in our DFT code as a clamped film, with starts and steps from PET-MAD (96 atoms): 389 s on 8 vCPUs (Intel Xeon).", "one route's r²SCAN+rVV10 relaxations and elastic bands in our DFT code, with starts and steps from PET-MAD (96 atoms): 2,065 s on 8 vCPUs (AMD EPYC 9755).", "r²SCAN+rVV10 single points in our DFT code, with a search for lower electronic states and Bader charges (96 atoms): 607 s on 8 vCPUs (AMD EPYC 9755).", "the phases, bands and saddle relaxed again in r²SCAN, in our DFT code, with steps from PET-MAD (96 atoms): 714 s on 8 vCPUs (AMD EPYC 9755).", "r²SCAN single points in our DFT code, with a search for lower electronic states (96 atoms): 239 s on 8 vCPUs (AMD EPYC 9755).", "the phases, bands and saddle relaxed again in PBEsol, in our DFT code, with steps from PET-MAD (96 atoms): 598 s on 8 vCPUs (AMD EPYC 9755).", "PBEsol single points in our DFT code, with a search for lower electronic states (96 atoms): 75 s on 8 vCPUs (AMD EPYC 9755).", "the phases, bands and saddle relaxed again in LDA, in our DFT code, with steps from PET-MAD (96 atoms): 635 s on 8 vCPUs (AMD EPYC 9755).", "LDA single points in our DFT code, with a search for lower electronic states (96 atoms): 56 s on 8 vCPUs (AMD EPYC 9755).", "HSE06 single points in our DFT code, with a search for lower electronic states (96 atoms): 28 s on one H100."]}